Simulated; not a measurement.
{"formula": "Pt3Ge", "space_group": "I4/mcm", "property": "shifts of the vibrations at Γ with pressure", "method": {"name": "harmonic modes at Γ, from force constants by perturbation theory in r²SCAN, in cells with 2% less and more volume, with the shape and atoms relaxed", "program": "The DFT code, with our own scripts for the modes and their slopes", "known_error": "In our only test on a metal, Sb, the slope was nearly twice the measured one, while in 14 insulators without moments, half of 62 measured slopes, all under 10 cm⁻¹ per GPa, were met within 0.4."}, "notes": ["A Grüneisen parameter is −d ln ν/d ln V, and a slope is that times the frequency over the bulk modulus, both at zero pressure and 0 K.", "A line whose frequency is imaginary or zero is given no shift.", "In our tests, two codes' Grüneisen parameters differed by up to 0.15 for lines above 170 cm⁻¹, and mostly by up to 0.4 for those from 90 to 150, and none under 90 was compared. For a line near 90 cm⁻¹ that pressure softens fast, they were −5.9 and −4.4.", "A negative frequency is an imaginary one.", "The k-points can move a metal's low modes far: in our tests a denser mesh raised one by half in one metal, and made a large imaginary one real in another.", "The values leave out spin–orbit coupling.", "The remaining notes are on the crystal's structure and ground state.", "A real form can lie above another if it is made at high pressure or temperature. DFT can also misrank two forms, as r²SCAN puts rutile above anatase, and hcp Co above bcc."], "caution": "Some of these results are doubtful; see the notes after them.", "structure": {"cell": {"a": 5.531, "c": 7.988}, "sites": [["Pt", "4a", 0, 0, 0.25], ["Pt", "8h", 0.1914, 0.6914, 0], ["Ge", "4b", 0, 0.5, 0.25]], "relaxed_in": "r²SCAN", "starting_structure": "a calculated one from the Materials Project"}, "values": {"highest_mode_slope_cm-1_per_GPa": null, "highest_mode_gruneisen_parameter": null, "least_gruneisen_parameter_of_modes_from_50_cm-1": null, "modes": [{"frequency_cm-1": -44, "symmetry": "Eg", "allowed_in": "Raman", "gruneisen_parameter": null, "slope_cm-1_per_GPa": null, "kinetic_energy_and_motion": "Pt 79%, Ge 21%"}, {"frequency_cm-1": 63, "symmetry": "Eu", "allowed_in": "infrared", "gruneisen_parameter": null, "slope_cm-1_per_GPa": null, "kinetic_energy_and_motion": "Pt 70%, Ge 30%; stretches Pt–Ge"}, {"frequency_cm-1": 83, "symmetry": "A2g", "allowed_in": "neither Raman nor infrared", "gruneisen_parameter": null, "slope_cm-1_per_GPa": null, "kinetic_energy_and_motion": "Pt 100%"}, {"frequency_cm-1": 89, "symmetry": "B1g", "allowed_in": "Raman", "gruneisen_parameter": null, "slope_cm-1_per_GPa": null, "kinetic_energy_and_motion": "Pt 100%"}, {"frequency_cm-1": 90, "symmetry": "A1g", "allowed_in": "Raman", "gruneisen_parameter": null, "slope_cm-1_per_GPa": null, "kinetic_energy_and_motion": "Pt 100%"}, {"frequency_cm-1": 92, "symmetry": "Eg", "allowed_in": "Raman", "gruneisen_parameter": null, "slope_cm-1_per_GPa": null, "kinetic_energy_and_motion": "Pt 58%, Ge 42%"}, {"frequency_cm-1": 113, "symmetry": "Eu", "allowed_in": "infrared", "gruneisen_parameter": null, "slope_cm-1_per_GPa": null, "kinetic_energy_and_motion": "Pt 65%, Ge 35%"}, {"frequency_cm-1": 115, "symmetry": "B1u", "allowed_in": "neither Raman nor infrared", "gruneisen_parameter": null, "slope_cm-1_per_GPa": null, "kinetic_energy_and_motion": "Pt 100%"}, {"frequency_cm-1": 126, "symmetry": "B2g", "allowed_in": "Raman", "gruneisen_parameter": null, "slope_cm-1_per_GPa": null, "kinetic_energy_and_motion": "Pt 72%, Ge 28%"}, {"frequency_cm-1": 138, "symmetry": "A2u", "allowed_in": "infrared", "gruneisen_parameter": null, "slope_cm-1_per_GPa": null, "kinetic_energy_and_motion": "Pt 81%, Ge 19%"}, {"frequency_cm-1": 163, "symmetry": "Eu", "allowed_in": "infrared", "gruneisen_parameter": null, "slope_cm-1_per_GPa": null, "kinetic_energy_and_motion": "Pt 77%, Ge 23%; stretches Pt–Ge"}, {"frequency_cm-1": 171, "symmetry": "A2g", "allowed_in": "neither Raman nor infrared", "gruneisen_parameter": null, "slope_cm-1_per_GPa": null, "kinetic_energy_and_motion": "Pt 100%"}, {"frequency_cm-1": 172, "symmetry": "Eg", "allowed_in": "Raman", "gruneisen_parameter": null, "slope_cm-1_per_GPa": null, "kinetic_energy_and_motion": "Pt 63%, Ge 37%; stretches Pt–Ge"}, {"frequency_cm-1": 228, "symmetry": "A2u", "allowed_in": "infrared", "gruneisen_parameter": null, "slope_cm-1_per_GPa": null, "kinetic_energy_and_motion": "Ge 70%, Pt 30%; stretches Pt–Ge"}, {"frequency_cm-1": 245, "symmetry": "B2g", "allowed_in": "Raman", "gruneisen_parameter": null, "slope_cm-1_per_GPa": null, "kinetic_energy_and_motion": "Ge 72%, Pt 28%; stretches Pt–Ge"}], "bulk_modulus_GPa": 222, "percent_change_of_axes_for_1_percent_of_volume": {"a": 0.39, "c": 0.23}}, "ground_state": {"method": "r²SCAN", "program": "dft", "energy_above_hull_meV_per_atom": 13, "magnetic_order": "none"}, "notes_on_the_results": {"notes": ["If it's really a metal, free electrons largely hide the infrared lines.", "An imaginary frequency means that in r²SCAN the crystal would distort along that vibration. Moving the atoms along the vibration at 44i cm⁻¹ would lower the space group to C2/c or C2/m, or further, depending on how its components are combined.", "No shift counts as a value, since the structure is unstable as calculated.", "Its harmonic spectrum, by frozen waves, has a mode of 44i cm⁻¹ at Γ, so the crystal may distort at 0 K, and all of this is for the undistorted structure.", "The remaining notes are on the crystal's structure and ground state.", "Another structure of this formula, one built by analogy with a form of Pt₃Si, in space group C2/m, lies 11 meV per atom below the crystal.", "Spin–orbit coupling takes the ground state's density of states at the Fermi level from 0.17 to 0.20 per eV per atom."]}, "run_times": {"this_property": ["r²SCAN relaxation in a fixed cell, 7 runs (8 atoms, 9×9×9 k-mesh): from 6 s (1 step) to 13 s (3 steps) on 16 vCPUs (AMD EPYC), summing to 56 s.", "r²SCAN DFPT Γ-point phonons with their ground state, 3 runs (8 atoms, 9×9×9 k-mesh): 9.2 to 11 min each on 16 vCPUs, summing to 30 min.", "Together these used 8.3 vCPU-hours."]}}